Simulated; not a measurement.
{"material": "amorphous Nb₆₂Ti₂₀Si₇Te₁₁ oxide", "nominal_atomic_percent": {"Nb": 18.73, "O": 69.79, "Si": 2.11, "Te": 3.32, "Ti": 6.04}, "how_its_cells_were_made": "The learned potential PET-MAD-S 1.6 cooled 6 melts of about 99 atoms (starting temperature 2900 to 3800 K) at 65 to 83 K/ps, with its pressure corrected to DFT's, to 45% of their starting temperature, and then to 300 K in a few ps. VASP, in r²SCAN+rVV10 without spin, then relaxed each glass's atoms and volume at 0 K. Springs kept the hot anions from pairing. So fast a quench leaves more disorder than a real glass has, and the composition may really crystallise or unmix.", "cell": "Number 3 of 6. One cell's values scatter about the glass's.", "atoms_in_the_cell": {"Nb": 20, "O": 72, "Si": 2, "Te": 3, "Ti": 6}, "structure": {"method": "A learned potential's quench, last relaxed in r²SCAN+rVV10 by our DFT code.", "cubic_cell_side_angstrom": 11.18, "positions_angstrom": {"Nb": [[5.42, 7.06, 6.86], [9.5, 7.34, 1.95], [7.73, 11.12, 10.39], [5.96, 1.15, 5.72], [2.12, 0.25, 4.57], [5.57, 0.3, 2.45], [2.2, 0.77, 1.55], [9.83, 5.12, 6.99], [7.96, 9.36, 7.81], [4.79, 8.78, 10.05], [10.19, 2.73, 9.67], [5.7, 4.01, 2.34], [3.4, 0.25, 8.14], [10.01, 4.37, 1.8], [9.62, 0.96, 1.57], [6.18, 3.2, 10.46], [5.88, 7.64, 2.31], [1.37, 8.76, 0.02], [1.65, 6.32, 6.16], [2.21, 3.59, 8.33]], "O": [[2.49, 2.33, 0.55], [4.22, 7.76, 3.22], [3.22, 1.91, 8.87], [7.86, 8.12, 1.95], [5.77, 5.92, 1.67], [11.12, 5.35, 5.62], [0.72, 1.57, 4.78], [3.66, 3.98, 7.3], [0.23, 10.0, 5.04], [2.59, 1.58, 3.2], [1.65, 8.32, 1.8], [9.05, 5.87, 3.36], [10.65, 3.8, 0.21], [0.11, 5.98, 2.06], [9.81, 3.18, 5.9], [6.62, 9.68, 9.55], [6.7, 7.1, 4.08], [4.91, 2.63, 5.43], [1.07, 3.05, 6.93], [1.52, 6.92, 4.12], [4.55, 3.85, 0.25], [9.16, 2.72, 2.24], [5.8, 9.63, 3.13], [7.03, 4.06, 3.62], [4.95, 0.29, 7.16], [10.11, 6.76, 7.78], [1.13, 8.05, 6.72], [2.35, 0.37, 6.5], [9.06, 5.8, 0.84], [1.42, 10.6, 2.89], [2.37, 4.43, 10.09], [1.46, 5.44, 7.78], [7.45, 2.04, 6.44], [2.98, 8.13, 10.53], [4.2, 0.01, 4.46], [9.05, 1.67, 10.84], [8.56, 8.01, 9.56], [5.44, 8.46, 0.56], [9.0, 10.59, 0.56], [2.2, 9.85, 8.43], [4.41, 4.61, 3.63], [7.1, 7.65, 7.23], [8.85, 10.71, 8.96], [4.96, 8.63, 5.96], [0.19, 1.19, 1.32], [9.56, 9.08, 6.86], [10.59, 8.04, 0.42], [10.45, 8.42, 3.28], [3.9, 11.06, 1.55], [6.71, 0.27, 1.06], [7.06, 3.62, 0.84], [5.75, 5.37, 5.96], [9.6, 0.53, 5.88], [0.72, 2.34, 9.42], [4.85, 7.46, 8.65], [4.2, 10.5, 9.71], [0.22, 8.5, 9.33], [7.18, 10.42, 6.58], [9.78, 4.36, 8.75], [5.17, 2.22, 2.37], [1.58, 10.53, 0.11], [2.14, 4.49, 4.92], [2.54, 9.36, 4.69], [9.63, 0.07, 3.23], [9.48, 1.86, 8.12], [6.68, 4.31, 9.24], [6.69, 0.75, 4.06], [8.25, 5.44, 6.17], [6.61, 1.41, 9.84], [2.51, 4.79, 1.61], [0.25, 3.87, 3.26], [3.52, 6.34, 6.12]], "Si": [[9.07, 1.88, 6.57], [2.91, 3.89, 0.32]], "Te": [[0.49, 9.57, 7.64], [10.05, 7.02, 9.77], [9.51, 10.16, 4.8]], "Ti": [[0.5, 3.27, 5.19], [1.11, 8.7, 3.53], [1.49, 5.28, 3.05], [4.37, 9.23, 4.36], [4.2, 4.42, 5.45], [7.59, 5.61, 4.44]]}}, "density": {"method": "The volume that VASP's r²SCAN+rVV10 gave after the learned potential's quench.", "known_error": "It was 4% from the measured density (root mean square) in 45 oxide glasses and dense films.", "g_per_cm3": 4.44}, "thermal_conductivity": {"method": "Calculated by the harmonic theory of Allen and Feldman, in r²SCAN+rVV10 without spin, by our plane-wave PAW DFT code. That relaxed the cell's atoms again at its volume, to 0.003 eV/Å, and found its force constants by perturbation theory, at 500 eV and Γ. They were interpolated to 4×4×4 wavevectors, with the long-ranged forces of the Born charges. A mode's diffusivity sums its couplings to the others by the heat flux, and we gave that sum's delta function a Gaussian's standard deviation of 1.1 meV, which is four spacings of the lower half of the modes. The modes have Bose–Einstein statistics, and the structure is frozen at every temperature. Anharmonicity, the long free paths of sound waves, any electrons' heat and a film's interfaces are left out.", "known_error": "It usually reads low, and it failed its check on films. For about 55 bulk oxide glasses at room temperature, it gave a median 0.8 of the measured value, and 0.65 to 1.1 for eight in ten. About a quarter of those were measured as diffusivities, which we multiplied by our own heat capacities. For 19 oxide and nitride films the median was 0.8 too, but that range was 0.5 to 1.6, and it predicted the changes between one laboratory's films no better than assuming none. In–Zn and In–Ga–Zn oxides read 0.45 to 0.75, and no oxide of Hf or Zr could be checked. Other temperatures are nearly unchecked, and the cold values can be much lower still, as Si₃N₄'s was at 100 K.", "cautions": ["Some of these results are doubtful; see the notes after them."], "at_300_k_w_per_m_k": 0.823, "along_x_y_and_z_at_300_k_w_per_m_k": [0.809, 0.787, 0.873], "by_temperature_w_per_m_k": {"100 K": 0.426, "150 K": 0.579, "200 K": 0.687, "250 K": 0.765, "300 K": 0.823, "400 K": 0.899, "500 K": 0.943, "600 K": 0.971}, "notes_on_the_results": {"cautions": ["In this cell, some interpolated modes away from Γ are imaginary, and are left out."]}}, "dielectric_response": {"method": "Perturbation theory in r²SCAN+rVV10 by our DFT code, on a shifted 2×2×2 mesh, with the ions' part from the harmonic modes at Γ. One soft mode can dominate that part in a cell.", "known_error": "These weren't themselves checked against measurements. In 356 oxide cells both constants were a median 2% above those of a method in VASP, whose static constant erred by about 25% against measured oxides. That one was 1.6 to 1.8 times too high for five of nine films with much La or Zr, and only 0.4 to 0.6 of the four highest measured constants, those of Nb₂O₅, SrTa₂O₆, LaLuO₃ and a bismuth borate.", "electronic_dielectric_constant": 4.71, "static_dielectric_constant": 25.5, "mean_born_charges_e": {"Nb": 6.29, "O": -2.51, "Si": 4.49, "Te": 5.01, "Ti": 5.14}}, "run_times": ["r²SCAN+rVV10 relaxation, perturbation theory with a field and Allen–Feldman sums in our DFT code (103 atoms): 613 s on 16 vCPUs (AMD EPYC)."]}